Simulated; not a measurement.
{"formula": "Ca3AlAs3", "space_group": "Cmce", "property": "electric field gradients and quadrupole couplings", "method": {"name": "r²SCAN+rVV10", "program": "dft", "known_error": "In our tests on 74 crystals, 83 quadrupole couplings of various elements lay typically 10% from the measured ones, and within 25% four times in five, though small ones can be far off."}, "notes": ["The gradients are for atoms at rest. Vzz is the tensor's principal value of largest size. A coupling is the size of eQVzz/h, for the isotope's tabulated quadrupole moment Q (Stone, IAEA, INDC(NDS)-0833, 2021). A site's number counts its element's sites in the structure's order.", "The remaining notes are on the crystal's structure and ground state.", "The gap in r²SCAN+rVV10 is typically 20 to 30% too narrow, by our tests."], "caution": "The crystal's structure or ground state is in some doubt; see the notes after the results.", "values": {"sites": {"Ca1": {"Vzz_1e21_V_per_m2": 1.59, "asymmetry": 0.68, "isotope": "43Ca", "quadrupole_coupling_size_MHz": 1.56, "highest_NQR_line_MHz": 0.319}, "Ca2": {"Vzz_1e21_V_per_m2": -1.08, "asymmetry": 0.57, "isotope": "43Ca", "quadrupole_coupling_size_MHz": 1.06, "highest_NQR_line_MHz": 0.22}, "Al": {"Vzz_1e21_V_per_m2": -0.87, "asymmetry": 0.47, "isotope": "27Al", "quadrupole_coupling_size_MHz": 3.1, "highest_NQR_line_MHz": 0.893}, "As1": {"Vzz_1e21_V_per_m2": -6.96, "asymmetry": 0.56, "Vzz_axis": "at 88° to its shortest bond (to Al)", "isotope": "75As", "quadrupole_coupling_size_MHz": 52.3, "highest_NQR_line_MHz": 27.5}, "As2": {"Vzz_1e21_V_per_m2": 7.14, "asymmetry": 0.61, "Vzz_axis": "towards a neighbouring Al", "isotope": "75As", "quadrupole_coupling_size_MHz": 53.7, "highest_NQR_line_MHz": 28.5}}}, "structure": {"cell": {"a": 18.314, "b": 6.319, "c": 12.086}, "sites": [["Ca", "8f", 0, 0.1757, 0.1501], ["Ca", "16g", 0.1781, 0.1866, 0.8684], ["Al", "8d", 0.4138, 0, 0], ["As", "8f", 0, 0.2193, 0.3925], ["As", "16g", 0.1606, 0.2166, 0.6228]], "relaxed_in": "r²SCAN+rVV10", "starting_structure": "a guess, made by putting other elements into another crystal's structure, and relaxing or resizing it with learned potentials"}, "ground_state": {"method": "r²SCAN+rVV10", "program": "dft", "energy_above_hull_meV_per_atom": 27, "magnetic_order": "none"}, "notes_on_the_results": {"notes": ["By Löwdin's projections, As1's p orbital along the axis of Vzz holds 1.49 electrons, and the two across it 1.32 each on average; As2's p orbital along the axis of Vzz holds 1.28 electrons, and the two across it 1.48 each on average. These counts move charge from anions to cations, so they compare only between sites with like neighbours, and to about 0.03 electron. In our tests such counts followed large changes of a gradient, but not always those of about 10%.", "The remaining notes are on the crystal's structure and ground state.", "The crystal lies 27 meV per atom above another structure of this formula, one from the Materials Project in space group Pnma."]}, "run_times": {"this_property": ["r²SCAN+rVV10 single point with electric field gradients (28 atoms, 60 k-points): 19 s on 16 vCPUs (AMD EPYC).", "r²SCAN+rVV10 single point (28 atoms, 60 k-points): 39 s on 16 vCPUs (AMD EPYC).", "Together these used 15 vCPU-minutes."]}}